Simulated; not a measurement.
{"formula": "K2TeClF5", "space_group": "P2_1/c", "property": "Bader charges", "method": {"name": "r²SCAN, with Bader's analysis of the density", "program": "our DFT code", "known_error": "In our tests on over 100 crystals, our DFT code's and VASP's mean charges of an element differed by 0.01 e in the median, and by about 0.3 e at most, in perchlorates, where our DFT code's match a calculation with all the electrons."}, "notes": ["A Bader charge is not an oxidation state: in a salt it's usually smaller, and in an alloy it also counts how the atoms share the space.", "Our own script averages the atoms' charges, and gives any maximum of the density on a bond between two like atoms of a non-metal or metalloid to those atoms.", "The values leave out spin–orbit coupling.", "The remaining notes are on the crystal's structure and ground state.", "The gap of a halide in r²SCAN is typically 25 to 35% too narrow, by our tests.", "With spin–orbit coupling a gap in r²SCAN is usually too narrow, so it needn't be nearer the real one than the gap without."], "caution": "The crystal's structure or ground state is in some doubt; see the notes after the results.", "structure": {"cell": {"a": 4.549, "b": 10.495, "c": 15.427, "beta": 106.06}, "sites": [["K", "4e", 0.1477, 0.0772, 0.3943], ["K", "4e", 0.1791, 0.6564, 0.4217], ["Te", "4e", 0.3287, 0.6315, 0.6809], ["Cl", "4e", 0.3339, 0.1302, 0.5983], ["F", "4e", 0.071, 0.139, 0.9015], ["F", "4e", 0.1196, 0.0057, 0.2278], ["F", "4e", 0.1292, 0.7427, 0.2407], ["F", "4e", 0.3575, 0.504, 0.5863], ["F", "4e", 0.3675, 0.7256, 0.0978]], "relaxed_in": "r²SCAN", "starting_structure": "a measured one from the Crystallography Open Database"}, "values": {"mean_charges_e": {"K": 0.89, "Te": 2.74, "Cl": -0.82, "F": -0.74}, "mean_basin_volumes_Å3": {"K": 20.2, "Te": 16.8, "Cl": 37.4, "F": 15.9}}, "ground_state": {"method": "r²SCAN", "program": "our DFT code", "energy_above_hull_meV_per_atom": 0, "magnetic_order": "none"}, "notes_on_the_results": {"notes": ["The remaining notes are on the crystal's structure and ground state.", "The ground state's band edges weren't searched for again with spin–orbit coupling, so its gap with that may be too wide."]}, "run_times": {"this_property": ["Our DFT code, r²SCAN single point with Bader charges (36 atoms, 60 k-points): 28 s on 16 vCPUs (AMD EPYC)."]}}